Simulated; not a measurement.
{"formula": "LiScPaS4", "space_group": "Imma", "property": "relaxed structure and formation energy", "method": {"name": "r²SCAN", "program": "dft", "known_error": "On compounds of Pa to Cm in our tests, with or without rVV10, it missed over 50 measured formation enthalpies by 0.07 to 0.08 eV per atom and 147 volumes by 2.2% on average. Its competing phases and elements may have used any of our builds. Put on one zero, their energies agreed within 0.13 meV per atom in nine of ten, but about one magnetic run in fifty ended in another state."}, "notes": ["A learned potential took the relaxation's first steps, and DFT finished it. No distortion of lower symmetry was looked for, except any that an order of spins or orbitals brings, so the crystal may be unstable against one.", "The values with spin–orbit coupling rest on a further run, with no atom moved and the spins started along c. All the others leave it out. With Pa to Cm we haven't tested the coupling's effect on the formation energy against measurement, and it can differ much between functionals and between programs.", "The hull is built from a list of measured and predicted phases of these elements, in the same method. Most of those were relaxed by a learned potential and then loosely by DFT, which in a few left the potential's cell as it was.", "In our tests the cohesive energies of 22 transition metals missed by 0.4 eV per atom on average, and a compound carries its elements' errors in proportion.", "In our tests the cohesive energies of Th to Cm missed by up to 1 eV per atom.", "A label such as S1 counts that element's sites, in the structure's order.", "The formation energy is relative to bcc Li, hcp Sc (ferromagnetic in r²SCAN, unlike the real metal; the moments lower that metal by about 40 meV per Sc atom), tetragonal Pa and orthorhombic S₈.", "Our list of phases has no other structure of this formula, so none was compared.", "Few compounds of Pa have been made, so a missing competing phase is likelier than usual.", "A partly filled 5f shell has several states in r²SCAN, and a calculation can end in one that is up to 0.1 eV per atom above the lowest, with another gap and another ranking of the magnetic orders.", "The moments on protactinium are the spins alone, without the orbital moment, which opposes the spin and is usually as large or larger. The real moments on protactinium, and their order, may be quite different, or they may vanish.", "Protactinium has no stable isotope, so this crystal is radioactive.", "r²SCAN can choose the wrong magnetic order, or give one to a crystal that really has none."], "caution": "Some of these results are doubtful; see the notes after them.", "values": {"formation_energy_eV_per_atom": -1.934, "energy_above_hull_meV_per_atom": 46, "cohesive_energy_eV_per_atom": 5.33, "band_gap_eV": 0.08, "gap_is_direct": true, "least_direct_gap_eV": 0.08, "density_g_per_cm3": 4.09, "volume_Å3_per_atom": 23.83, "magnetic_order": "ferromagnetic", "kind_of_order_is_decided_in_this_method": false, "net_moment_μB_per_formula_unit": 1.0, "formation_energy_with_spin_orbit_eV_per_atom": -1.933, "band_gap_with_spin_orbit_eV": 0.0, "dimensions_of_bonding": 3, "is_polar": false, "nearest_neighbours_Å": {"Li–S": 2.51, "Sc–S": 2.61, "Pa–S": 2.72}, "neighbours": {"Li": "4 S (2 at 2.51 and 2 at 2.58 Å) [LiS₄ tetrahedron, angles 100 to 122°]", "Sc": "6 S (4 at 2.61 and 2 at 2.62 Å) [ScS₆ octahedron]", "Pa": "6 S (2 at 2.72 and 4 at 2.74 Å) [PaS₆ octahedron, angles 84 to 96°]", "S1": "1 Li at 2.58 Å, 2 Sc at 2.61 Å and 1 Pa at 2.72 Å", "S2": "1 Li at 2.51 Å, 1 Sc at 2.62 Å and 2 Pa at 2.74 Å"}, "shortest_distances_of_other_pairs_Å": {"Sc–Sc": 3.77, "Sc–Pa": 3.89}, "lowest_mixture_of_other_formulas": [{"formula": "LiScS2", "space_group": "R-3m", "share_of_atoms": 0.536, "formation_energy_eV_per_atom": -2.023, "structure_is_from": "the Materials Project"}, {"formula": "LiPa8S17", "space_group": "C2/m", "share_of_atoms": 0.232, "formation_energy_eV_per_atom": -1.899, "structure_is_by_analogy": true}, {"formula": "ScPa8S17", "space_group": "C2/m", "share_of_atoms": 0.232, "formation_energy_eV_per_atom": -1.957, "structure_is_by_analogy": true}], "energy_above_that_mixture_meV_per_atom": 46}, "structure": {"cell": {"a": 7.532, "b": 8.119, "c": 10.909}, "sites": [["Li", "4e", 0, 0.25, 0.6369], ["Sc", "4c", 0.25, 0.25, 0.25], ["Pa", "4a", 0, 0, 0], ["S", "8h", 0, 0.0281, 0.2482], ["S", "8i", 0.2442, 0.25, 0.0103]], "relaxed_in": "r²SCAN", "before_relaxation": {"source": "a calculated one from the Alexandria database", "space_group": "Imma", "cell": {"a": 7.55, "b": 8.047, "c": 10.836}, "sites": [["Li", "4e", 0, 0.25, 0.637], ["Sc", "4c", 0.25, 0.25, 0.25], ["Pa", "4a", 0, 0, 0], ["S", "8h", 0, 0.0253, 0.2473], ["S", "8i", 0.2412, 0.25, 0.0086]]}}, "notes_on_the_results": {"notes": ["Through its 4 S, Li shares corners with 6 Sc and 6 Pa. Through its 6 S, Sc shares edges with 2 Sc and 4 Pa, and corners with 6 Li. Through its 6 S, Pa shares edges with 4 Sc and 2 Pa, and corners with 6 Li.", "The magnetic order is undecided, since the lowest states are too close to rank with confidence.", "The gap depends on the order: in r²SCAN and on the same k-points, another state, with opposed spins and no net moment, has a gap of 0.25 eV.", "The band gap is direct, at Γ. Both edges of the gap belong to the majority spin. r²SCAN puts the filled 5f levels of protactinium too high and the empty ones too low, so the real gap may be much wider than r²SCAN's.", "With spin–orbit coupling any gap is at most 0.02 eV."]}, "run_times": {"relaxation_and_ground_state": ["The learned potential PET-MAD, first guess at the structure, which DFT may not use (14 atoms): 13 s on 4 vCPUs (AMD EPYC).", "r²SCAN single point, 2 runs (14 atoms): 25 s (144 k-points, light settings) and 36 s (3×3×3 k-mesh, spin-polarised) on 4 vCPUs (Intel Xeon).", "r²SCAN single point, 13 runs (spin-polarised): from 10 s (14 atoms, 192 k-points, light settings) to 2.5 min (28 atoms, 180 k-points) on 16 vCPUs, summing to 7.9 min.", "r²SCAN relaxation (14 atoms, 5×5×5 k-mesh, spin-polarised, 6 steps): 15 s on 16 vCPUs (AMD EPYC).", "r²SCAN single point with band energies, 3 runs (14 atoms, spin-polarised): from 6 s (75 k-points, bands at 11 k-points) to 20 s (360 k-points, bands at 123 k-points) on 16 vCPUs (AMD EPYC), summing to 39 s.", "r²SCAN+SOC single point with band energies (14 atoms, 75 k-points, bands at 11 k-points): 26 s on 16 vCPUs (Intel Xeon).", "Together these used 2.5 vCPU-hours."]}}